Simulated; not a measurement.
{"formula": "Ti3Cu2Zn3", "space_group": "Immm", "property": "Bader charges", "method": {"name": "r²SCAN, with Bader's analysis of the density", "program": "our DFT code", "known_error": "In our tests on over 100 crystals, our DFT code's and VASP's mean charges of an element differed by 0.01 e in the median, and by about 0.3 e at most, in perchlorates, where our DFT code's match a calculation with all the electrons."}, "notes": ["Sites are numbered by element in the order of the structure's list, and are given only where an element's atoms differ by 0.05 e or more.", "A Bader charge is not an oxidation state: in a salt it's usually smaller, and in an alloy it also counts how the atoms share the space.", "Our own script averages the atoms' charges, and gives any maximum of the density on a bond between two like atoms of a non-metal or metalloid to those atoms.", "Electrons between the atoms, as in an electride, count as an atom's unless the density has a maximum there.", "The remaining notes are on the crystal's structure and ground state.", "r²SCAN can give a metal moments that are too large, or that the real one lacks, and can choose the wrong order."], "values": {"mean_charges_e": {"Ti": 1.09, "Cu": -0.62, "Zn": -0.68}, "charges_of_unlike_sites_e": {"Ti1": 0.94, "Ti2": 1.17, "Zn1": -0.95, "Zn2": -0.54}, "mean_basin_volumes_Å3": {"Ti": 11.7, "Cu": 14.5, "Zn": 16.7}}, "structure": {"cell": {"a": 3.908, "b": 4.016, "c": 14.586}, "sites": [["Ti", "2a", 0, 0, 0], ["Ti", "4j", 0.5, 0, 0.3661], ["Cu", "4i", 0, 0, 0.2471], ["Zn", "2c", 0.5, 0.5, 0], ["Zn", "4j", 0.5, 0, 0.1385]], "relaxed_in": "r²SCAN", "starting_structure": "a calculated one from the Alexandria database"}, "ground_state": {"method": "r²SCAN", "program": "our DFT code", "energy_above_hull_meV_per_atom": 34, "magnetic_order": "antiferromagnetic"}, "run_times": {"this_property": ["Our DFT code, r²SCAN single point with Bader charges (16 atoms, 400 k-points, spin-polarised): 60 s on 16 vCPUs (AMD EPYC)."]}}